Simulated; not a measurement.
{"series": "The ions of VH₄₋ₙEtₙ, in the gas", "what_changes": "the number of H ligands that Et replaces, n", "about": "These values are gathered from the members' own records, and the series may have further members that aren't given here. A pair of members is compared in the methods that have both. The methods disagree on it if two put it in opposite orders, each by more than any stated margin, and it's otherwise too close to tell if one is within that margin. Signs are counted likewise. A percentage is null where the mean size is within the margin. Agreement between methods doesn't show that they're right.", "quantities": [{"quantity": "the vertical ionisation energy, in eV", "methods_and_checks": ["Single points in PySCF, in a triple-zeta basis with diffuse functions (quadruple zeta for CCSD(T)), on ωB97X-D3(BJ) structures, with a shared spin–orbit shift and, unless the value is vertical, zero-point energy. A member may never have been made. The check that follows covers only the members that are marked as within it. On 24 measured vertical ionisation energies of transition metals' compounds (d⁰ and d¹⁰ halides and oxides, metallocenes and two carbonyls), ωB97M-V is off by a mean of 0.22 eV (2.3%), which passes the limit of 5% that was set beforehand, as do its trends."], "members": [{"member": "VH4", "ωB97M-V": 9.45, "PBE0-D3(BJ)": 9.49, "r²SCAN-D4": 9.34, "B2GP-PLYP-D3(BJ)": 9.2, "CCSD(T)": 9.18}, {"member": "VHEt3", "ωB97M-V": 7.34, "PBE0-D3(BJ)": 7.24, "r²SCAN-D4": 6.96, "B2GP-PLYP-D3(BJ)": 6.89, "CCSD(T)": 7.11}, {"member": "VEt4", "ωB97M-V": 6.9, "PBE0-D3(BJ)": 6.78, "r²SCAN-D4": 6.47, "B2GP-PLYP-D3(BJ)": 6.39}], "agreement": {"margin": 0.05, "all methods": {"on_each_member's_sign": {"agree": 3, "disagree": 0}, "on_each_pair's_order": {"agree": 3, "disagree": 0}}, "PBE0-D3(BJ) against ωB97M-V": {"on_each_member's_sign": {"agree": 3, "disagree": 0}, "on_each_pair's_order": {"agree": 3, "disagree": 0}, "mean_difference": -0.06, "mean_absolute_difference_as_percent_of_the_mean_size": 1.1, "mean_absolute_difference_in_changes_between_members_as_percent_of_their_mean_size": 6.3}, "r²SCAN-D4 against ωB97M-V": {"on_each_member's_sign": {"agree": 3, "disagree": 0}, "on_each_pair's_order": {"agree": 3, "disagree": 0}, "mean_difference": -0.307, "mean_absolute_difference_as_percent_of_the_mean_size": 3.9, "mean_absolute_difference_in_changes_between_members_as_percent_of_their_mean_size": 12.5}, "B2GP-PLYP-D3(BJ) against ωB97M-V": {"on_each_member's_sign": {"agree": 3, "disagree": 0}, "on_each_pair's_order": {"agree": 3, "disagree": 0}, "mean_difference": -0.403, "mean_absolute_difference_as_percent_of_the_mean_size": 5.1, "mean_absolute_difference_in_changes_between_members_as_percent_of_their_mean_size": 10.2}, "CCSD(T) against ωB97M-V": {"on_each_member's_sign": {"agree": 2, "disagree": 0}, "on_each_pair's_order": {"agree": 1, "disagree": 0}, "mean_difference": -0.25, "mean_absolute_difference_as_percent_of_the_mean_size": 3.0, "mean_absolute_difference_in_changes_between_members_as_percent_of_their_mean_size": 1.9}}}, {"quantity": "the adiabatic ionisation energy, in eV", "methods_and_checks": ["Single points in PySCF, in a triple-zeta basis with diffuse functions (quadruple zeta for CCSD(T)), on ωB97X-D3(BJ) structures, with a shared spin–orbit shift and, unless the value is vertical, zero-point energy. A member may never have been made. Each ion has the lowest form that any start reached. Other isomers weren't searched for, and may lie lower. The check that follows covers only the members that are marked as within it. On 23 measured adiabatic ionisation energies of transition metals' compounds (small oxides, carbonyls, Cp compounds and three monofluorides), ωB97M-V is off by a mean of 0.22 eV (2.9%), which passes the limit of 5% that was set beforehand, as do its trends."], "members": [{"member": "VH4", "note": "VH4⁺ has 2 new H–H contacts at a bonding distance (0.83 Å). So this value isn't comparable with an intact ion's. In the reference determinant of CCSD(T), VH4⁺ is a mixture of spins (⟨S²⟩ is 2.22, against 2.00 for a pure triplet), which makes CCSD(T) and B2GP-PLYP-D3(BJ) less sure.", "ωB97M-V": 6.44, "PBE0-D3(BJ)": 6.47, "r²SCAN-D4": 6.89, "B2GP-PLYP-D3(BJ)": 6.43, "CCSD(T)": 6.76}, {"member": "VHEt3", "note": "VHEt3⁺ has 3 new V–C contacts at a bonding distance (2.27, 2.34, 2.36 Å), 3 new V–H contacts at a bonding distance (1.91, 1.94, 2.11 Å) and 1 new C–H contact at a bonding distance (1.12 Å). So this value isn't comparable with an intact ion's.", "ωB97M-V": 5.55, "PBE0-D3(BJ)": 5.49, "r²SCAN-D4": 5.74, "B2GP-PLYP-D3(BJ)": 5.68, "CCSD(T)": 5.68}, {"member": "VEt4", "note": "VEt4⁺ has 3 new V–C contacts at a bonding distance (2.36, 2.39 Å), 4 new V–H contacts at a bonding distance (1.93, 1.94, 2.09, 2.10 Å) and 1 new C–C contact at a bonding distance (1.53 Å). So this value isn't comparable with an intact ion's.", "ωB97M-V": 5.51, "PBE0-D3(BJ)": 5.49, "r²SCAN-D4": 5.8, "B2GP-PLYP-D3(BJ)": 5.75}], "agreement": {"margin": 0.05, "all methods": {"on_each_member's_sign": {"agree": 3, "disagree": 0}, "on_each_pair's_order": {"agree": 2, "disagree": 0, "too_close_to_tell": 1}}, "PBE0-D3(BJ) against ωB97M-V": {"on_each_member's_sign": {"agree": 3, "disagree": 0}, "on_each_pair's_order": {"agree": 2, "disagree": 0, "too_close_to_tell": 1}, "mean_difference": -0.0167, "mean_absolute_difference_as_percent_of_the_mean_size": 0.6, "mean_absolute_difference_in_changes_between_members_as_percent_of_their_mean_size": 9.7}, "r²SCAN-D4 against ωB97M-V": {"on_each_member's_sign": {"agree": 3, "disagree": 0}, "on_each_pair's_order": {"agree": 2, "disagree": 0, "too_close_to_tell": 1}, "mean_difference": 0.31, "mean_absolute_difference_as_percent_of_the_mean_size": 5.3, "mean_absolute_difference_in_changes_between_members_as_percent_of_their_mean_size": 28.0}, "B2GP-PLYP-D3(BJ) against ωB97M-V": {"on_each_member's_sign": {"agree": 3, "disagree": 0}, "on_each_pair's_order": {"agree": 2, "disagree": 0, "too_close_to_tell": 1}, "mean_difference": 0.12, "mean_absolute_difference_as_percent_of_the_mean_size": 2.2, "mean_absolute_difference_in_changes_between_members_as_percent_of_their_mean_size": 26.9}, "CCSD(T) against ωB97M-V": {"on_each_member's_sign": {"agree": 2, "disagree": 0}, "on_each_pair's_order": {"agree": 1, "disagree": 0}, "mean_difference": 0.225, "mean_absolute_difference_as_percent_of_the_mean_size": 3.8, "mean_absolute_difference_in_changes_between_members_as_percent_of_their_mean_size": 21.3}}}, {"quantity": "the adiabatic electron affinity, in eV", "methods_and_checks": ["Single points in PySCF, in a triple-zeta basis with diffuse functions (quadruple zeta for CCSD(T)), on ωB97X-D3(BJ) structures, with a shared spin–orbit shift and, unless the value is vertical, zero-point energy. A member may never have been made. Each ion has the lowest form that any start reached. Other isomers weren't searched for, and may lie lower. The check that follows covers only the members that are marked as within it. On 36 measured adiabatic electron affinities of transition metals' compounds (mostly oxides and carbonyls, with only two halides), ωB97M-V is off by a mean of 0.20 eV (9.8%), which passes the limit of 12% that was set beforehand, as do its trends."], "members": [{"member": "VH4", "ωB97M-V": 2.55, "PBE0-D3(BJ)": 2.5, "r²SCAN-D4": 2.38, "B2GP-PLYP-D3(BJ)": 2.43, "CCSD(T)": 2.44}, {"member": "VHEt3", "ωB97M-V": 1.74, "PBE0-D3(BJ)": 1.58, "r²SCAN-D4": 1.38, "B2GP-PLYP-D3(BJ)": 1.46, "CCSD(T)": 1.56}, {"member": "VEt4", "ωB97M-V": 1.56, "PBE0-D3(BJ)": 1.38, "r²SCAN-D4": 1.18, "B2GP-PLYP-D3(BJ)": 1.24}], "agreement": {"margin": 0.05, "all methods": {"on_each_member's_sign": {"agree": 3, "disagree": 0}, "on_each_pair's_order": {"agree": 3, "disagree": 0}}, "PBE0-D3(BJ) against ωB97M-V": {"on_each_member's_sign": {"agree": 3, "disagree": 0}, "on_each_pair's_order": {"agree": 3, "disagree": 0}, "mean_difference": -0.13, "mean_absolute_difference_as_percent_of_the_mean_size": 6.7, "mean_absolute_difference_in_changes_between_members_as_percent_of_their_mean_size": 13.1}, "r²SCAN-D4 against ωB97M-V": {"on_each_member's_sign": {"agree": 3, "disagree": 0}, "on_each_pair's_order": {"agree": 3, "disagree": 0}, "mean_difference": -0.303, "mean_absolute_difference_as_percent_of_the_mean_size": 15.6, "mean_absolute_difference_in_changes_between_members_as_percent_of_their_mean_size": 21.2}, "B2GP-PLYP-D3(BJ) against ωB97M-V": {"on_each_member's_sign": {"agree": 3, "disagree": 0}, "on_each_pair's_order": {"agree": 3, "disagree": 0}, "mean_difference": -0.24, "mean_absolute_difference_as_percent_of_the_mean_size": 12.3, "mean_absolute_difference_in_changes_between_members_as_percent_of_their_mean_size": 20.2}, "CCSD(T) against ωB97M-V": {"on_each_member's_sign": {"agree": 2, "disagree": 0}, "on_each_pair's_order": {"agree": 1, "disagree": 0}, "mean_difference": -0.145, "mean_absolute_difference_as_percent_of_the_mean_size": 6.8, "mean_absolute_difference_in_changes_between_members_as_percent_of_their_mean_size": 8.6}}}, {"quantity": "the peak of the total cross section for ionisation by electrons, in Å²", "methods_and_checks": ["The binary-encounter-Bethe (BEB) model, on PySCF's Hartree–Fock orbitals with its threshold moved to DFT's ionisation energy, or on G₀W₀'s levels from ωB97X-D3(BJ). Both have core potentials beyond Ne. On 1 measured peak cross section of a transition metal's compound, BEB on Hartree–Fock's levels is off by 0.30 Å² (2.0%), but that is too few to judge."], "members": [{"member": "VH4", "BEB on Hartree–Fock's levels": 5.49, "BEB on G₀W₀'s levels": 5.93}, {"member": "VHEt3", "BEB on Hartree–Fock's levels": 20.9, "BEB on G₀W₀'s levels": 23.9}, {"member": "VEt4", "BEB on Hartree–Fock's levels": 26.3, "BEB on G₀W₀'s levels": 30.3}], "agreement": {"BEB on G₀W₀'s levels against BEB on Hartree–Fock's levels": {"on_each_member's_sign": {"agree": 3, "disagree": 0}, "on_each_pair's_order": {"agree": 3, "disagree": 0}, "mean_difference": 2.48, "mean_absolute_difference_as_percent_of_the_mean_size": 14.1, "mean_absolute_difference_in_changes_between_members_as_percent_of_their_mean_size": 17.1}}}, {"quantity": "the mean static electronic polarisability, in Å³", "methods_and_checks": ["ωB97M-V without its VV10 term, in PySCF, with all electrons in x2c-TZVPPall and diffuse functions. The polarisability is the electronic part alone, from the dipole in small static fields. The check that follows covers only the members that are marked as within it. On 16 measured polarisabilities (of hydrides, halides, three metallocenes and OsO4), ωB97M-V is off by a mean of 0.31 Å³ (3.6%), which passes the limit of 6% that was set beforehand, as do its trends."], "members": [{"member": "VH4", "ωB97M-V": 6.74}, {"member": "VHEt3", "ωB97M-V": 18.4}, {"member": "VEt4", "ωB97M-V": 22.0}]}]}